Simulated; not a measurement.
{"formula": "La2ZnO4", "space_group": "Pnma", "property": "pair of antisites", "of": {"defect": "La and Zn on each other's sites", "ends_as": "another defect, in which an exchanged atom lies far from the site that it was given", "charge": 0}, "method": {"name": "r²SCAN supercell, relaxed in a fixed cell", "program": "dft", "known_error": "It wasn't checked against measurement; in our tests larger cells changed it by up to 0.52 eV, and may change it by more where the two atoms aren't neighbours or leave their sites."}, "notes": ["Two nearby atoms of unlike elements, from among La and Zn, were exchanged in a supercell of 84 atoms that repeats every 11.0 Å, and all atoms were relaxed in the fixed cell.", "Only the neutral defect was calculated, though in a crystal with a gap a charged one may cost less.", "An element's sites are numbered in the order in which the structure lists them.", "The remaining notes are on the crystal's structure and ground state.", "The gap in r²SCAN is typically 20 to 30% too narrow, by our tests."], "caution": "Some of these results are doubtful; see the notes after them.", "structure": {"cell": {"a": 11.389, "b": 3.835, "c": 11.044}, "sites": [["La", "4c", 0.0972, 0.25, 0.1935], ["La", "4c", 0.113, 0.25, 0.5931], ["Zn", "4c", 0.1896, 0.25, 0.8838], ["O", "4c", 0.0177, 0.25, 0.3932], ["O", "4c", 0.0339, 0.25, 0.8268], ["O", "4c", 0.2535, 0.25, 0.0368], ["O", "4c", 0.2799, 0.25, 0.7403]], "relaxed_in": "r²SCAN", "starting_structure": "a calculated one from the Materials Project"}, "values": {"energy_to_exchange_two_nearby_atoms_eV": 2.55}, "ground_state": {"method": "r²SCAN", "program": "dft", "energy_above_hull_meV_per_atom": 37, "magnetic_order": "none"}, "notes_on_the_results": {"notes": ["The cheapest pair is La2–Zn (3.75 Å), whose exchange takes 2.55 eV.", "The exchanged Zn ends 1.0 Å and the exchanged La ends 1.2 Å from the site that it was given, so the energy is that of what the swap turns into, and not of a plain pair of antisites. The distances that shorten by 0.4 Å or more, to under 3.6 Å, are 3 La–Zn from 3.82 to 3.14 Å, 1 La–O from 4.11 to 2.66 Å, 1 La–O from 3.85 to 2.70 Å, 2 O–Zn from 2.43 to 1.88 Å, 1 O–Zn from 2.46 to 2.00 Å, 2 La–O from 4.26 to 3.24 Å and 6 more, which may include new bonds. In all, 2 La, 1 Zn and 1 O move by 0.6 to 1.2 Å.", "The crystal's gap in r²SCAN is 3.29 eV, and the swap leaves no level deep in it, and no free electrons or holes.", "A learned potential (PET-OMat) gave DFT its first guesses, and found no other low minimum by pushing the atoms around this pair, leaving aside any in which it goes back. Also relaxed: La1–Zn (3.88 Å), 0.61 eV higher; La1–Zn (3.74 Å), 0.68 eV higher. Further pairs were relaxed only with that potential, which puts La2–Zn (3.33 Å) and La1–Zn (3.58 Å) higher, though it can misrank them."]}, "run_times": {"this_property": ["The learned potential PET-OMat, relaxations of a supercell with an antisite pair (84 atoms, 5 defect positions): 59 s on 16 vCPUs (Intel Xeon).", "r²SCAN relaxation in a fixed cell, 4 runs (84 atoms, 4 k-points): from 35 s (8 steps) to 55 s (6 steps) on 16 vCPUs, summing to 2.8 min.", "r²SCAN single point, 7 runs (84 atoms): from 32 s (4 k-points, spin-polarised) to 2.0 min (3×3×3 k-mesh) on 16 vCPUs (Intel Xeon), summing to 6.4 min.", "r²SCAN single point, 2 runs (28 atoms): 17 s (12 k-points) and 36 s (81 k-points) on 4 vCPUs.", "Together these used 2.8 vCPU-hours.", "Its runs, timed or not, include those on the perfect crystal."]}}